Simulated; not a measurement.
{"material": "amorphous SiO₂/largely crystalline HfO₂ with an oxide layer of 75% Sn and 25% Ce", "family": "dipole layers between amorphous silica and largely crystalline hafnia", "design": {"dopant": "Sn", "codopant": "Ce", "share": 25}, "added_cations_1e14_per_cm2": {"Ce": 1.81, "Sn": 5.44}, "method": "Learned potentials made this structure. NEP89 quenched the two films, and PET-MAD relaxed them, and then, with every mass set to 25 u, melted the middle of the stack at 5000 K, held it at 3200 K for 4.5 ps, cooled it to 1400 K in 9 ps and then to 100 K, and relaxed it. r²SCAN at 500 eV (PAW, Γ point, dipole correction) then relaxed it for up to 12 steps, towards 0.12 eV/Å. Atoms tagged 0 stayed where the potentials put them, and those tagged 2 moved as one body. The undoped stacks' and crystalline oxides' values were calculated beforehand in the DFT code, with the same PAW files. A threshold shift is the vacuum step of a blank, which is the same stack with a layer of HfO₂, less this stack's.", "check_against_measurements": "This method missed its check: for six elements, differences between mean shifts were 0.32 V off, where 0.25 was allowed and predicting no change gives 0.44. That supports a large change's direction, and not its size. The other quantities are unchecked. No measured shift was compared for Ce. No measured shift was compared for Sn.", "limits": "There is no silicon channel, gate metal or fixed charge, and the layer was put at the interface by hand. The potentials have no explicit long-range electrostatics. PET-MAD's energies favour large dipoles more than r²SCAN's do, so it probably exaggerates differences between layers. The slab's free faces can set its gap. The melt's height is fixed by an assumed volume for each oxide, which the added thickness mostly repeats.", "note": "This is one small glass. Its step scatters from glass to glass by 0.6 to 1.2 V, depending on the layer, so only the mean of many is a prediction. A state's shares are as the DFT code divides it among the atoms, and another division would give other shares.", "zero_of_the_shifts": "The blank only adds HfO₂ to HfO₂, which should shift nothing, yet its vacuum step lies 0.26 ± 0.05 V from that of the stack with no layer, for an unknown cause. So the zero of these shifts is unsure by about that much, and those from the blank were mostly more negative than the measured ones. This layer's mean shift is negative from the blank and positive from the stack with no layer, so the calculation doesn't show which way it moves a threshold.", "threshold_shift_of_all_cells_V": {"mean": -0.17, "standard_error": 0.061, "cells": 120, "mean_from_the_stack_with_no_layer": 0.108}, "r2SCAN": {"vacuum_step_hafnia_less_silica_eV": -1.562, "slab_gap_eV": 1.329, "highest_filled_state_shares": {"O": 0.96, "Si": 0.0, "Hf": 0.04, "Sn": 0.0, "Ce": 0.0}, "lowest_empty_state_shares": {"O": 0.04, "Si": 0.0, "Hf": 0.0, "Sn": 0.0, "Ce": 0.96}, "threshold_shift_V": -0.824, "largest_force_left_eV_per_angstrom": 0.761, "dopants": {"Ce": {"effective_coordination_number": 4.89, "oxygen_bond_angstrom": 2.213, "share_of_its_oxygens_on_Si": 0.45, "share_of_its_oxygens_on_Hf": 0.64}, "Sn": {"effective_coordination_number": 4.91, "oxygen_bond_angstrom": 2.024, "share_of_its_oxygens_on_Si": 0.46, "share_of_its_oxygens_on_Hf": 0.58}}, "Si_O_Si_bridges": 37, "oxygens_on_one_Si": 22, "O_O_bonds": 0}, "structure_from_the_learned_potentials": {"cell_angstrom": [10.5, 10.5, 30.0], "elements": "O Si Si Si O O O Si O O O Si Si O Si O Si Si Si O Si O O Si O O O Si Si O O O O O Si O O Si O O Si O O O O Si O O Si O O O O Si O Si O O O Si Si O O Si O O O O O O O O Hf O O Hf O O O O Hf O O Hf Hf O Hf O O O Hf O Hf O O O O O Hf O Hf O O O Hf O O Hf O O Hf Hf O O Hf O O O O Hf Hf O O O O Hf O Hf O O Hf O O O Hf O O O Hf O Hf O O Hf O O O Sn O Ce Sn Sn O Sn O O O O Sn O O O O Ce O O Sn O", "tags": "111000111110010001101110010110011100010110000011001010110000011100100001212122111212211222111112212121112212111121222211221111222212112222221121111111111111111111111111", "positions_angstrom": [[3.163, 3.23, 12.769], [3.725, 4.197, 11.624], [6.659, 7.064, 9.414], [1.159, 3.825, 6.219], [6.919, 7.622, 6.235], [6.469, 1.469, 6.456], [9.923, 4.479, 10.237], [8.304, 4.444, 10.512], [1.285, 1.761, 14.336], [9.805, 0.902, 10.291], [2.919, 5.588, 11.619], [8.874, 3.632, 6.544], [10.361, 4.846, 8.72], [7.307, 0.826, 11.299], [3.841, 4.795, 6.023], [1.033, 4.197, 7.806], [7.846, 0.888, 7.134], [8.232, 1.346, 10.115], [3.301, 9.822, 10.436], [4.77, 3.497, 5.624], [5.487, 6.293, 15.078], [4.037, 6.597, 14.508], [6.362, 7.527, 15.72], [8.081, 8.376, 7.119], [1.217, 0.791, 8.456], [7.972, 4.556, 12.11], [1.856, 8.238, 7.637], [6.278, 2.113, 14.897], [0.507, 0.003, 9.663], [8.982, 2.022, 6.838], [10.392, 9.069, 9.088], [0.28, 4.342, 18.292], [6.023, 7.819, 10.741], [6.443, 5.876, 13.81], [2.26, 1.358, 7.353], [3.602, 4.779, 7.622], [3.718, 9.927, 8.846], [0.429, 0.573, 14.967], [2.317, 4.683, 5.43], [7.932, 2.949, 10.028], [8.888, 9.191, 13.94], [7.567, 8.204, 8.678], [1.594, 2.268, 6.204], [10.159, 4.002, 5.593], [4.715, 6.122, 5.701], [6.066, 3.047, 6.507], [5.283, 4.726, 11.914], [9.958, 10.42, 13.83], [0.318, 7.854, 8.112], [0.245, 6.421, 8.886], [1.765, 10.359, 10.695], [8.157, 9.908, 6.577], [5.032, 2.306, 15.912], [4.162, 3.597, 8.564], [5.52, 3.596, 19.012], [6.571, 4.549, 12.896], [7.372, 3.883, 5.983], [3.384, 2.216, 8.165], [7.768, 0.681, 8.719], [3.17, 9.232, 7.47], [5.41, 7.195, 6.711], [5.678, 5.262, 16.357], [7.476, 5.71, 9.866], [0.195, 4.968, 19.825], [5.585, 6.609, 8.226], [2.811, 0.039, 6.577], [4.51, 0.042, 11.231], [9.612, 7.793, 6.991], [8.996, 4.578, 7.867], [4.389, 8.449, 6.779], [5.712, 3.369, 8.079], [6.076, 0.694, 14.149], [4.25, 0.004, 24.141], [5.798, 7.433, 18.31], [5.722, 0.006, 22.756], [8.165, 0.474, 16.949], [2.957, 8.762, 24.513], [8.242, 7.004, 22.562], [4.504, 2.061, 20.914], [9.656, 7.782, 14.098], [1.785, 5.062, 17.101], [8.246, 3.505, 22.563], [4.004, 8.938, 16.44], [4.25, 3.505, 24.144], [6.834, 5.258, 23.047], [8.561, 5.178, 15.748], [4.009, 0.246, 20.713], [5.717, 7.006, 22.754], [0.151, 1.754, 24.564], [0.15, 8.756, 24.566], [9.147, 3.446, 16.861], [10.018, 1.136, 16.251], [7.586, 3.605, 19.951], [9.426, 4.251, 20.41], [0.392, 4.04, 15.855], [2.997, 0.006, 22.555], [5.398, 8.754, 24.569], [4.415, 8.417, 20.243], [9.502, 3.505, 24.144], [1.165, 6.678, 15.903], [1.584, 5.259, 23.042], [1.662, 4.846, 20.652], [6.997, 8.727, 20.98], [3.033, 3.89, 18.381], [1.587, 1.757, 23.04], [0.466, 7.008, 22.751], [9.773, 9.867, 20.181], [6.837, 1.755, 23.049], [4.314, 5.675, 20.43], [7.288, 1.822, 20.89], [7.461, 6.399, 17.305], [9.518, 8.089, 18.869], [5.722, 3.506, 22.757], [7.954, 6.876, 19.276], [1.586, 8.758, 23.039], [0.471, 0.007, 22.75], [0.148, 5.256, 24.566], [5.395, 5.256, 24.57], [9.14, 7.418, 17.064], [3.693, 3.752, 20.352], [9.5, 7.006, 24.143], [8.248, 10.499, 22.563], [0.672, 5.059, 13.428], [1.766, 8.959, 20.918], [6.785, 5.174, 20.923], [1.145, 10.371, 19.73], [2.995, 3.508, 22.559], [9.505, 0.003, 24.143], [8.208, 5.258, 24.517], [8.211, 1.758, 24.518], [2.033, 8.393, 16.593], [2.955, 5.261, 24.513], [0.861, 8.979, 18.151], [6.121, 10.396, 16.882], [6.835, 8.756, 23.047], [2.99, 7.015, 22.557], [0.469, 3.508, 22.751], [2.958, 1.758, 24.512], [4.247, 7.007, 24.142], [5.398, 1.755, 24.569], [7.765, 10.469, 20.327], [3.17, 8.277, 10.935], [8.208, 8.755, 24.52], [6.122, 7.004, 20.301], [6.385, 3.24, 13.769], [2.661, 6.765, 17.931], [5.777, 0.061, 19.58], [6.256, 9.791, 11.84], [1.904, 1.409, 20.72], [2.657, 7.076, 20.12], [4.684, 3.712, 17.192], [1.811, 3.621, 14.189], [7.654, 2.256, 15.819], [5.846, 9.435, 15.142], [8.02, 9.629, 15.299], [7.868, 9.048, 12.724], [3.891, 3.665, 10.126], [0.223, 6.602, 19.647], [10.099, 6.021, 14.776], [8.136, 9.646, 18.427], [8.499, 1.995, 18.332], [7.886, 4.507, 18.047], [3.168, 10.333, 18.888], [4.217, 7.1, 12.252], [1.375, 9.865, 15.508], [3.018, 4.172, 15.791], [4.968, 9.319, 18.21], [5.209, 8.82, 13.355]]}, "structure_after_r2SCAN": {"cell_angstrom": [10.5, 10.5, 30.0], "elements": "O Si Si Si O O O Si O O O Si Si O Si O Si Si Si O Si O O Si O O O Si Si O O O O O Si O O Si O O Si O O O O Si O O Si O O O O Si O Si O O O Si Si O O Si O O O O O O O O Hf O O Hf O O O O Hf O O Hf Hf O Hf O O O Hf O Hf O O O O O Hf O Hf O O O Hf O O Hf O O Hf Hf O O Hf O O O O Hf Hf O O O O Hf O Hf O O Hf O O O Hf O O O Hf O Hf O O Hf O O O Sn O Ce Sn Sn O Sn O O O O Sn O O O O Ce O O Sn O", "tags": "111000111110010001101110010110011100010110000011001010110000011100100001212122111212211222111112212121112212111121222211221111222212112222221121111111111111111111111111", "positions_angstrom": [[3.279, 2.699, 12.596], [3.848, 3.869, 11.674], [6.693, 7.017, 9.388], [1.159, 3.825, 6.219], [6.919, 7.622, 6.235], [6.469, 1.469, 6.456], [9.954, 4.463, 10.235], [8.343, 4.416, 10.519], [1.784, 0.899, 14.216], [9.839, 0.873, 10.307], [3.162, 5.285, 12.15], [8.874, 3.632, 6.544], [10.361, 4.846, 8.72], [7.329, 0.742, 11.291], [3.841, 4.795, 6.023], [1.033, 4.197, 7.806], [7.846, 0.888, 7.134], [8.263, 1.301, 10.124], [3.338, 9.673, 10.434], [4.77, 3.497, 5.624], [5.559, 5.947, 15.173], [4.069, 6.502, 14.919], [6.69, 7.06, 15.598], [8.081, 8.376, 7.119], [1.217, 0.791, 8.456], [8.061, 4.555, 12.128], [1.856, 8.238, 7.637], [6.802, 1.669, 14.769], [0.541, -0.023, 9.667], [8.982, 2.022, 6.838], [10.392, 9.069, 9.088], [0.622, 3.961, 18.138], [6.033, 7.698, 10.732], [6.09, 5.485, 13.693], [2.26, 1.358, 7.353], [3.602, 4.779, 7.622], [3.718, 9.927, 8.846], [0.948, -0.386, 14.693], [2.317, 4.683, 5.43], [7.967, 2.906, 10.084], [9.13, 8.638, 13.631], [7.567, 8.204, 8.678], [1.594, 2.268, 6.204], [10.159, 4.002, 5.593], [4.715, 6.122, 5.701], [6.066, 3.047, 6.507], [5.483, 4.068, 11.742], [10.394, 9.658, 13.538], [0.318, 7.854, 8.112], [0.245, 6.421, 8.886], [1.809, 10.236, 10.682], [8.157, 9.908, 6.577], [5.665, 1.807, 15.901], [4.162, 3.597, 8.564], [5.917, 3.058, 18.901], [6.658, 4.198, 12.847], [7.372, 3.883, 5.983], [3.384, 2.216, 8.165], [7.768, 0.681, 8.719], [3.17, 9.232, 7.47], [5.41, 7.195, 6.711], [5.924, 4.846, 16.33], [7.506, 5.663, 9.845], [0.621, 4.538, 19.69], [5.585, 6.609, 8.226], [2.811, 0.039, 6.577], [4.565, -0.217, 11.304], [9.612, 7.793, 6.991], [8.996, 4.578, 7.867], [4.389, 8.449, 6.779], [5.712, 3.369, 8.079], [6.44, 0.282, 13.992], [4.777, -0.487, 23.994], [6.254, 6.984, 18.181], [6.25, -0.486, 22.61], [8.737, -0.102, 16.735], [3.485, 8.27, 24.367], [8.77, 6.512, 22.415], [5.056, 1.576, 20.845], [9.672, 7.102, 13.674], [2.176, 4.384, 16.914], [8.773, 3.013, 22.416], [4.484, 8.613, 16.387], [4.778, 3.013, 23.997], [7.362, 4.766, 22.901], [8.927, 4.689, 15.589], [4.579, -0.235, 20.629], [6.245, 6.514, 22.607], [0.678, 1.263, 24.418], [0.678, 8.264, 24.42], [9.498, 3.003, 16.746], [10.603, -0.087, 16.069], [8.006, 3.138, 19.819], [9.848, 3.799, 20.249], [0.814, 3.117, 15.84], [3.524, -0.486, 22.409], [5.925, 8.262, 24.423], [4.933, 7.909, 20.145], [10.029, 3.013, 23.998], [1.446, 5.948, 15.728], [2.111, 4.768, 22.896], [2.1, 4.356, 20.483], [7.55, 8.232, 20.842], [3.404, 3.224, 18.238], [2.115, 1.265, 22.894], [0.994, 6.516, 22.605], [10.365, 9.369, 19.915], [7.365, 1.263, 22.903], [4.736, 5.138, 20.259], [7.867, 1.323, 20.72], [7.887, 5.959, 17.14], [10.09, 7.626, 18.58], [6.249, 3.014, 22.61], [8.468, 6.44, 19.06], [2.114, 8.266, 22.893], [0.998, -0.485, 22.604], [0.676, 4.765, 24.42], [5.923, 4.765, 24.423], [9.556, 6.976, 16.8], [4.126, 3.191, 20.218], [10.027, 6.514, 23.997], [8.776, 10.007, 22.417], [0.781, 4.212, 13.384], [2.324, 8.477, 20.744], [7.254, 4.705, 20.774], [1.753, 9.861, 19.483], [3.522, 3.016, 22.413], [10.032, -0.489, 23.996], [8.736, 4.766, 24.371], [8.738, 1.266, 24.372], [2.696, 7.582, 16.256], [3.482, 4.77, 24.366], [1.558, 8.342, 17.945], [6.661, 9.93, 16.792], [7.363, 8.264, 22.9], [3.518, 6.523, 22.411], [0.997, 3.016, 22.605], [3.486, 1.266, 24.366], [4.774, 6.516, 23.995], [5.926, 1.263, 24.423], [8.35, 9.964, 20.184], [3.209, 8.084, 10.862], [8.736, 8.263, 24.373], [6.653, 6.55, 20.157], [6.812, 2.905, 13.763], [3.125, 6.038, 17.71], [6.349, -0.427, 19.5], [6.383, 9.651, 11.869], [2.458, 0.911, 20.551], [3.16, 6.574, 19.924], [5.072, 3.184, 17.089], [2.023, 2.829, 14.135], [8.267, 1.68, 15.543], [6.226, 9.02, 15.091], [8.337, 9.103, 15.021], [8.074, 8.774, 12.426], [3.685, 3.824, 10.062], [0.692, 6.168, 19.55], [10.392, 5.529, 14.522], [8.643, 9.143, 18.269], [9.066, 1.483, 18.052], [8.211, 4.048, 17.918], [3.771, 9.9, 18.783], [4.32, 6.978, 12.211], [1.932, 8.85, 14.987], [3.412, 3.505, 15.578], [5.497, 8.896, 18.121], [5.422, 8.511, 13.349]]}, "run_times": ["melt and quench of 2 cells with the learned potential PET-MAD, 64 runs (168 atoms): 2,030 to 7,468 s each on 4 vCPUs (AMD EPYC, Intel Xeon).", "r²SCAN relaxation, 128 runs (168 atoms): 374 to 7,427 s each on 16 vCPUs (AMD EPYC, Intel Xeon).", "HSE06 single point, 3 runs (168 atoms): 549 to 1,929 s each on 16 vCPUs (AMD EPYC, Intel Xeon)."]}